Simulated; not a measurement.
{"formula": "Nb2CoAu", "space_group": "P4/mmm", "property": "orbital make-up of the electronic states", "method": {"name": "r²SCAN, with Löwdin's projections of the states", "program": "our DFT code", "known_error": "In our tests on 61 crystals, our DFT code and VASP agreed within 0.05 eV on a centre and 1 point on a share nine times in ten, but another choice of orbitals often changes a share by 10 to 60% of itself, and typically moves a centre by 0.1 eV, or by 0.3 for an early metal's d and 0.7 for a metal's p."}, "notes": ["Our DFT code projects the states on free atoms' orbitals, made orthogonal by Löwdin's method, and our own script averages over energy, so counts and shares are approximate.", "A shell's centre is the mean energy of the middle 80% of its filled states, over all its element's atoms, and its marks are the means around their 10% and 90% points. Its count includes its share of the bonds, so a formally empty shell has one too.", "Energies are from the Fermi level, and states are counted down to −12 eV, or −17 for Nb 4d. A shell may have gaps between its marks, so its centre is a mean and needn't be a level. Weight in a distant band can pull a mark far out, and the centre too.", "Densities of states are of both spins, and are converged to about 5%, except beside narrow peaks and in dips. Those at the Fermi level are averaged over about 0.1 eV, so beside a steep edge they take in its tail.", "The rest of the states lies in shells that aren't named, such as most elements' outer s, or in no orbital, as between the atoms. Most metals' empty p shells aren't projected on, so their neighbours' counts and shares take in part of that weight.", "These states are calculated without spin–orbit coupling, which would split Au 5d.", "The remaining notes are on the crystal's structure and ground state.", "r²SCAN puts the magnetic metals Cr, Fe and Co too low in energy beside many of their compounds, so one that has been made can seem unstable, most of all where that element is among its competing phases.", "r²SCAN can give a metal moments that are too large, or that the real one lacks, and can choose the wrong order."], "values": {"filled_shells": {"Nb 4d": {"electrons_per_atom": 4.4, "centre_eV": -2.23, "lower_mark_eV": -5.2, "upper_mark_eV": -0.4}, "Co 3d": {"electrons_per_atom": 7.7, "centre_eV": -2.53, "lower_mark_eV": -3.9, "upper_mark_eV": -1.0}, "Au 5d": {"electrons_per_atom": 9.5, "centre_eV": -5.19, "lower_mark_eV": -6.6, "upper_mark_eV": -3.2}}, "states_at_the_fermi_level_per_eV_per_atom": 0.77, "mean_states_per_eV_per_atom_in_ranges_from_the_fermi_level": {"−1.5 to 0 eV": 0.94, "−0.3 to 0 eV": 0.82, "0 to 0.3 eV": 0.62, "0 to 1.5 eV": 0.7}, "shares_at_the_fermi_level_percent": {"Nb 4d": 66, "Co 3d": 14, "Au 5d": 5, "the rest": 15}, "states_at_the_fermi_level_per_eV_per_atom_of_its_element": {"Nb 4d": 1.02, "Co 3d": 0.42, "Au 5d": 0.14}}, "structure": {"cell": {"a": 2.803, "c": 8.059}, "sites": [["Nb", "2g", 0, 0, 0.2206], ["Co", "1c", 0.5, 0.5, 0], ["Au", "1d", 0.5, 0.5, 0.5]], "relaxed_in": "r²SCAN", "starting_structure": "a calculated one from the Alexandria database"}, "ground_state": {"method": "r²SCAN", "program": "our DFT code", "energy_above_hull_meV_per_atom": 27, "magnetic_order": "antiferromagnetic"}, "notes_on_the_results": {"notes": ["Within 1.5 eV of the Fermi level the density of states, per eV and atom and averaged over about 0.1 eV, is highest (1.34) at −1.25 eV. It stays above half of that from −2.73 to +0.08 eV, which reaches beyond those 1.5 eV. Within 1.5 eV of the Fermi level it is lowest (0.47) at +0.35 eV."]}, "run_times": {"this_property": ["Our DFT code, r²SCAN single point with density of states (8 atoms, 9×9×9 k-mesh, 17×17×17 k-mesh for the density of states, spin-polarised): 33 s on 16 vCPUs (AMD EPYC)."]}}